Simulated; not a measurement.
{"formula": "Sc1.5In0.5Ge2O7", "space_group": "C2/m", "property": "random alloy", "of": {"alloy": "(Sc1-xInx)2Ge2O7", "x": 0.25}, "method": {"name": "r²SCAN on a special quasirandom cell of 110 atoms, at 0 K and without the entropy of mixing; the gap is HSE06's without spin–orbit coupling, self-consistent on one k-point, plus what a dense mesh adds in the end members, and with degenerate band edges averaged", "program": "The DFT code, and icet 4.0 for the arrangement", "known_error": "In our tests on crystals other than halides to which it gave 4 to 6 eV, HSE06 missed 14 measured band gaps by 0.4 eV on average, nearly always too narrow, and 28 edges of absorption by as much, either way; in 15 alloys, mostly of tetrahedral semiconductors, its bowing was 0.2 eV off on average."}, "notes": ["In our tests two codes' mixing energies differed by up to 1.3 meV per atom, which here would be 0.04 eV in the interaction parameter.", "The distances are means over each shared site's 6 nearest atoms."], "values": {"band_gap_eV": 5.31, "band_gap_with_spin_orbit_eV": 5.31, "gap_type": "direct", "valence_top_at": "Γ", "conduction_bottom_at": "Γ", "bowing_at_this_x_eV": 2.28, "end_members_gaps_in_this_structure_eV": {"Sc2Ge2O7": 6.34, "In2Ge2O7": 3.86}, "mixing_energy_meV_per_atom": 0.0, "interaction_parameter_eV_per_shared_site": 0.001, "formation_energy_eV_per_atom": -2.53, "density_g_per_cm3": 4.59, "volume_Å3_per_atom": 12.57, "volume_above_vegards_law_percent": -0.2, "mean_nearest_neighbour_distances_Å": {"Sc–O": 2.13, "In–O": 2.18}}, "structure": {"cell": {"a": 6.596, "b": 8.724, "c": 4.922, "beta": 102.5}, "sites": [[{"Sc": 0.75, "In": 0.25}, "4g", 0, 0.3086, 0], ["Ge", "4i", 0.2353, 0, 0.4055], ["O", "2c", 0, 0, 0.5], ["O", "4i", 0.4109, 0, 0.7294], ["O", "8j", 0.2384, 0.1665, 0.2071]], "relaxed_in": "r²SCAN", "starting_structure": "one between the relaxed Sc2Ge2O7 and In2Ge2O7, both begun in the structure of Sc2Ge2O7, which is a calculated one from the Open Quantum Materials Database"}, "ground_state": {"method": "r²SCAN", "program": "dft", "energy_above_hull_meV_per_atom": 9}, "notes_on_the_results": {"notes": ["Among measured and predicted phases the hull is of Sc2Ge2O7 (Fd-3m) and In2Ge2O7 (Fd-3m), and lies 9 meV per atom below the end members in this structure, from which the mixing energy is taken.", "The structure is the supercell's average, in Sc2Ge2O7's symmetry, and the atoms lie up to 0.29 Å from its sites. A learned potential took the relaxation's first steps, and DFT finished it.", "The formation energy is relative to tetragonal In, hcp Sc (ferromagnetic in r²SCAN, unlike the real metal; the moments lower that metal by about 40 meV per Sc atom), diamond Ge and O₂ molecules.", "The In₂Ge₂O₇ on the hull lies 4 meV per atom below a measured form, which is in space group C2/m (COD 8100988)."]}, "run_times": {"this_property": ["r²SCAN single point, 2 runs (11 atoms): 6 s (80 k-points, spin-polarised) and 10 s (270 k-points) on 4 vCPUs (AMD EPYC).", "r²SCAN relaxation (11 atoms, 80 k-points, 4 steps): 6 s on 4 vCPUs (AMD EPYC).", "r²SCAN single point with band energies (11 atoms, 80 k-points, bands at 147 k-points): 7 s on 16 vCPUs (AMD EPYC).", "r²SCAN single point with band energies (11 atoms, 80 k-points, bands at 31 k-points): 7 s on 4 vCPUs (AMD EPYC).", "The learned potential PET-MAD, first guess at the structure, which DFT may not use (11 atoms): 13 s on 4 vCPUs (AMD EPYC).", "r²SCAN single point, 5 runs (11 atoms): from 9 s (80 k-points) to 16 s (288 k-points) on 4 vCPUs (AMD EPYC), summing to 58 s.", "r²SCAN relaxation, 3 runs (11 atoms): from 8 s (48 k-points, 2 steps) to 13 s (60 k-points, 7 steps) on 4 vCPUs (AMD EPYC), summing to 30 s.", "r²SCAN relaxation (110 atoms, 2×2×2 k-mesh, 7 steps): 89 s on 16 vCPUs (AMD EPYC).", "r²SCAN single point with band energies, 4 runs (11 atoms): from 6 s (10 k-points, bands at 6 k-points) to 16 s (75 k-points, bands at 114 k-points) on 4 vCPUs (AMD EPYC), summing to 35 s.", "r²SCAN single point with band energies (110 atoms, 1 k-point, bands at 7 k-points): 30 s on 16 vCPUs (AMD EPYC).", "The learned potential PET-MAD, relaxations of the shaken end members, with the choice of their supercell (110 atoms): 2.4 min on 4 vCPUs (AMD EPYC).", "HSE06 single point with band energies, 4 runs (11 atoms, bands at 6 k-points): from 11 s (48 k-points) to 16 s (10 k-points) on 16 vCPUs (AMD EPYC), summing to 55 s.", "icet and the learned potential PET-MAD, search for a special quasirandom structure, and its relaxation to start DFT from (110 atoms): 95 s on 4 vCPUs (AMD EPYC).", "r²SCAN+SOC single point with band energies, 2 runs (11 atoms, 10 k-points, bands at 6 k-points): 12 to 13 s each on 4 vCPUs (AMD EPYC).", "HSE06 single point with unfolded bands (110 atoms, 1 k-point, bands at 6 k-points): 39 min on 16 vCPUs (AMD EPYC).", "Together these used 12 vCPU-hours.", "Its runs, timed or not, include those on its pure end members."]}}